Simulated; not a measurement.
{"formula": "Na2Ta4O11", "space_group": "R-3c", "property": "point defect", "of": {"defect": "W on Ta's site", "site": ["Ta", "6b", 0, 0, 0]}, "method": {"name": "HSE06 supercell at one k-point, with the atoms held where r²SCAN left them after a search in PBEsol, and corrected for its size, with a higher spin's energy counted from its closed shell's by a second code", "program": "VASP 6.6.1, with our DFT code for the band gap and the permittivities, our DFT code for the energy of a higher spin against its closed shell, and pydefect 0.10.1 for the correction", "known_error": "Twenty donors' levels were 0.13 eV from measured ones on average, but the eight deeper than 0.1 eV were 0.3 off and the worst 1.2. None of those checks against measurement had a state whose energy was counted from its closed shell's by a second code, as one is here."}, "notes": ["Where W has a partly filled d or f shell, its levels are less sure, since its structures and spins come from semilocal functionals, and a hybrid too can misplace such a shell.", "Spin–orbit coupling is left out, though it is strong in the 5d shell of W, so any level or spin that involves that shell is less sure.", "The remaining notes are on the crystal's structure and ground state.", "In a wide-gap oxide of Ti, V, Nb, Ta, Mo or W, the gap in r²SCAN is typically 0 to 15% below the measured edge of absorption, by our tests.", "With spin–orbit coupling a gap in r²SCAN is usually too narrow, so it needn't be nearer the real one than the gap without."], "caution": "Some of these results are doubtful; see the notes after them.", "structure": {"cell": {"a": 6.212, "c": 36.685}, "sites": [["Na", "12c", 0, 0, 0.1655], ["Ta", "6b", 0, 0, 0], ["Ta", "18e", 0.3633, 0, 0.25], ["O", "12c", 0, 0, 0.0939], ["O", "18e", 0.752, 0, 0.25], ["O", "36f", 0.0319, 0.2775, 0.5307]], "relaxed_in": "r²SCAN", "starting_structure": "a measured one from the Crystallography Open Database"}, "values": {"host_band_gap_eV": 5.01, "stable_charges": [1, 0, -1, -2, -3], "transition_levels": [{"charges": "+1/0", "above_valence_band_eV": 3.82, "below_conduction_band_eV": 1.19}, {"charges": "0/-1", "above_valence_band_eV": 4.22, "below_conduction_band_eV": 0.79}, {"charges": "-1/-2", "above_valence_band_eV": 4.58, "below_conduction_band_eV": 0.43}, {"charges": "-2/-3", "above_valence_band_eV": 4.7, "below_conduction_band_eV": 0.31}]}, "ground_state": {"method": "r²SCAN", "program": "our DFT code", "energy_above_hull_meV_per_atom": 0, "magnetic_order": "none"}, "notes_on_the_results": {"notes": ["Charges from +1 to −3 were calculated, in a supercell of 102 atoms whose images lie 10.8 Å apart. There, at one mean-value k-point, away from Γ, VASP relaxed 21 defect structures with PBEsol, and then, with r²SCAN, the best at each charge that the defect held. A relaxation stops, often at its first step in the second functional, once it is predicted to gain under 4 meV more in the first or 8 meV in the second, and that gain is counted. One that runs out of steps may have up to 50 meV left. The size correction (after Kumagai and Oba) uses a static permittivity of 43 to 75 by axis. Of two sites it is on the one that is lowest at a charge of +1, by 0.30 eV in PBEsol. Its other charges were started only there, and on another site its levels may differ.", "VASP then ran HSE06 on five of the defect's structures and on the perfect cell, with the atoms held. Those are the states that were stable in r²SCAN or might become so, with any other spin that lay lowest in PBEsol but that neither of the two could hold, and the hybrid hasn't tested any other charge. The valence-band top is the perfect cell's highest level, moved by r²SCAN's step from its k-point to the true top, and the gap of 5.0 eV is HSE06's by our DFT code. These values leave out spin–orbit coupling, which narrows the ground state's gap by 0.13 eV.", "As the Fermi level rises through the gap, the defect's charge goes from +1 to 0, then −1, then −2, then −3. (+1/0) lies 3.82 eV above the valence-band top and 1.19 eV below the conduction-band bottom. (0/−1) lies 4.22 eV above the valence-band top and 0.79 eV below the conduction-band bottom. (−1/−2) lies 4.58 eV above the valence-band top and 0.43 eV below the conduction-band bottom. (−2/−3) lies 4.70 eV above the valence-band top and 0.31 eV below the conduction-band bottom.", "At a charge of +1, it has 6 O at 1.92 Å, where Ta had 6 O at 1.98 Å. At a charge of 0, with one unpaired electron and 80% of the atoms' spin on one W, it has 6 O at 1.91 to 2.00 Å, where Ta had 6 O at 1.98 Å. At a charge of −1, with two unpaired electrons and 78% of the atoms' spin on one W, it has 6 O at 1.99 Å, where Ta had 6 O at 1.98 Å. At a charge of −2, with three unpaired electrons and 74% of the atoms' spin on one W, it has 6 O at 2.04 Å, where Ta had 6 O at 1.98 Å. At a charge of −3, with two unpaired electrons and 72% of the atoms' spin on one W, it has 6 O at 2.05 to 2.13 Å, where Ta had 6 O at 1.98 Å, and lies 0.3 Å off the site.", "Where a closed shell's last filled and first empty orbitals lay close in energy and were at least partly localised, our DFT code relaxed it in r²SCAN both without spin and as a triplet. For the charge of −3, where they lay 0.16 eV apart, the triplet was then relaxed in VASP too, and there it lies 0.54 eV lower than the closed shell, and so takes its place. Our DFT code then ran HSE06 on both spins, each held at its own structure in r²SCAN. The higher spin's energy is VASP's for the closed shell plus our DFT code's difference, and its atoms' spins are our DFT code's, by Hirshfeld's partition. In HSE06 the triplet at −3 is 0.76 eV lower than the closed shell, and takes its place. No state with opposed spins and no net moment was sought.", "Each charge's spin was chosen at a k-point that splits degenerate levels, and in PBEsol unless another came close there or a triplet was run as above, so a higher one may be the true one. Only the nearest neighbours are listed, so longer bonds may be left out.", "The charge −2 is stable by only 0.06 eV, which is within this method's error, so it may not be stable at all. In such a compound of Ta, HSE06's gap may be too wide as well as too narrow, and the levels' depths err with it.", "The remaining notes are on the crystal's structure and ground state.", "The ground state's band edges weren't searched for again with spin–orbit coupling, so its gap with that may be too wide."]}, "run_times": {"this_property": ["Our DFT code, r²SCAN single point (34 atoms, 32 k-points): 26 s on 4 vCPUs (Intel Xeon).", "Our DFT code, HSE06 single point (34 atoms, 16 k-points): 34 s on 16 vCPUs (AMD EPYC).", "Our DFT code, r²SCAN single point with band energies (34 atoms, 50 k-points, bands at 4 k-points): 13 s on 4 vCPUs (AMD EPYC).", "Our DFT code, r²SCAN DFPT Γ-point phonons, permittivity and Born charges with their ground state (34 atoms, 32 k-points, further k-points of its own for the field's response): 93 s on 16 vCPUs (AMD EPYC).", "pydefect, finite-size charge corrections, 30 runs: 2 to 4 s each on 4 vCPUs, summing to 67 s.", "Our DFT code, r²SCAN relaxation of a supercell's atoms, to compare its spins, 2 runs (102 atoms, 1 k-point): 5.5 min (3 steps) and 20 min (spin-polarised, 5 steps) on 4 vCPUs (Intel Xeon).", "Our DFT code, HSE06 single point of a supercell, to compare its spins, 2 runs (102 atoms, 1 k-point): 13 min and 14 min (spin-polarised) on 4 vCPUs (Intel Xeon).", "Its runs, timed or not, include those on the perfect crystal, and the semilocal search for the defect's structures."]}}